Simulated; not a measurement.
{"material": "amorphous SiO₂/largely crystalline HfO₂ with an oxide layer of 50% Al and 50% Ba", "family": "dipole layers between amorphous silica and largely crystalline hafnia", "design": {"dopant": "Ba", "codopant": "Al", "share": 50}, "added_cations_1e14_per_cm2": {"Al": 3.63, "Ba": 3.63}, "method": "Learned potentials made this structure. NEP89 quenched the two films, and PET-MAD relaxed them, and then, with every mass set to 25 u, melted the middle of the stack at 5000 K, held it at 3200 K for 4.5 ps, cooled it to 1400 K in 9 ps and then to 100 K, and relaxed it. r²SCAN at 500 eV (PAW, Γ point, dipole correction) then relaxed it for up to 12 steps, towards 0.12 eV/Å. Atoms tagged 0 stayed where the potentials put them, and those tagged 2 moved as one body. The undoped stacks' and crystalline oxides' values were calculated beforehand in the DFT code, with the same PAW files. A threshold shift is the vacuum step of a blank, which is the same stack with a layer of HfO₂, less this stack's.", "check_against_measurements": "This method missed its check: for six elements, differences between mean shifts were 0.32 V off, where 0.25 was allowed and predicting no change gives 0.44. That supports a large change's direction, and not its size. The other quantities are unchecked. Measured with Al alone, in other stacks: +40 mV for each 10¹⁴/cm² (Suarez-Segovia et al., IEEE Electron Device Letters), and +0.12 V for 0.56 nm of its oxide (Zheng et al., IEEE Transactions on Electron Devices, 2022). No measured shift was compared for Ba.", "limits": "There is no silicon channel, gate metal or fixed charge, and the layer was put at the interface by hand. The potentials have no explicit long-range electrostatics. PET-MAD's energies favour large dipoles more than r²SCAN's do, so it probably exaggerates differences between layers. The slab's free faces can set its gap. The melt's height is fixed by an assumed volume for each oxide, which the added thickness mostly repeats.", "note": "This is one small glass. Its step scatters from glass to glass by 0.6 to 1.2 V, depending on the layer, so only the mean of many is a prediction. A state's shares are as the DFT code divides it among the atoms, and another division would give other shares.", "zero_of_the_shifts": "The blank only adds HfO₂ to HfO₂, which should shift nothing, yet its vacuum step lies 0.26 ± 0.05 V from that of the stack with no layer, for an unknown cause. So the zero of these shifts is unsure by about that much, and those from the blank were mostly more negative than the measured ones.", "threshold_shift_of_all_cells_V": {"mean": -0.695, "standard_error": 0.081, "cells": 128, "mean_from_the_stack_with_no_layer": -0.43}, "r2SCAN": {"vacuum_step_hafnia_less_silica_eV": -0.364, "slab_gap_eV": 4.038, "highest_filled_state_shares": {"Si": 0.0, "O": 0.94, "Hf": 0.03, "Ba": 0.02, "Al": 0.0}, "lowest_empty_state_shares": {"Si": 0.25, "O": 0.67, "Hf": 0.02, "Ba": 0.05, "Al": 0.01}, "threshold_shift_V": -1.431, "largest_force_left_eV_per_angstrom": 0.431, "dopants": {"Al": {"effective_coordination_number": 4.13, "oxygen_bond_angstrom": 1.78, "share_of_its_oxygens_on_Si": 0.29, "share_of_its_oxygens_on_Hf": 0.64}, "Ba": {"effective_coordination_number": 4.87, "oxygen_bond_angstrom": 2.718, "share_of_its_oxygens_on_Si": 0.24, "share_of_its_oxygens_on_Hf": 0.76}}, "Si_O_Si_bridges": 45, "oxygens_on_one_Si": 6, "O_O_bonds": 0}, "structure_from_the_learned_potentials": {"cell_angstrom": [10.5, 10.5, 29.0], "elements": "Si O O Si O O Si O O O O O O O O O O O Si Si O Si O O O O Si Si O O Si O O Si Si O Si O Si Si O O O O Si Si O O O O O O O Si Si O O O Si Si Si O O Si O O O Si O O O Si O O O O Hf O O O O Hf O O O O Hf O O O O O O Hf O Hf O O Hf O O O O Hf Hf Hf Hf Hf O Hf Hf Hf Hf O Hf Hf Hf O Hf O O O O Hf O Hf O O O O O O O O O O Hf O O Hf O Hf O O Ba Al Al Al Ba O O O O O O Al Ba O O Ba O O", "tags": "001001101000110110010000100110111011001001111000011011011100100101110101111211211112112222121222212212221121211121221122111221112212122211222112111111111111111111", "positions_angstrom": [[9.808, 4.388, 5.986], [6.827, 3.411, 7.78], [9.578, 6.942, 12.081], [0.954, 9.727, 6.434], [6.502, 7.398, 5.438], [4.777, 6.668, 9.943], [2.929, 4.467, 9.12], [2.878, 5.903, 8.342], [8.498, 7.74, 9.778], [0.759, 0.532, 5.448], [5.803, 4.938, 5.99], [9.678, 7.114, 7.441], [4.776, 5.674, 12.534], [4.45, 1.077, 11.41], [9.866, 4.404, 7.601], [2.861, 8.265, 9.094], [3.003, 2.317, 16.397], [4.779, 7.23, 7.275], [6.358, 0.833, 6.422], [8.463, 0.296, 11.045], [8.28, 4.0, 5.592], [10.03, 7.358, 5.878], [0.396, 3.266, 5.493], [7.738, 0.859, 7.32], [6.695, 3.693, 10.362], [0.888, 8.255, 5.752], [6.811, 3.658, 6.183], [9.572, 8.108, 10.949], [2.327, 9.786, 11.177], [4.859, 0.7, 7.138], [10.441, 4.148, 9.065], [2.753, 7.183, 11.53], [8.305, 1.822, 11.644], [3.263, 0.778, 7.572], [5.83, 3.167, 9.019], [3.183, 4.714, 10.7], [3.914, 7.117, 8.618], [10.159, 9.804, 7.456], [5.681, 0.449, 10.455], [6.037, 6.415, 6.633], [4.265, 3.652, 8.599], [0.78, 2.789, 14.859], [5.974, 1.578, 9.358], [1.505, 3.707, 8.953], [3.953, 6.054, 11.256], [0.844, 1.93, 6.298], [7.196, 6.24, 7.791], [6.655, 10.052, 5.44], [10.175, 5.834, 5.312], [2.445, 0.552, 14.733], [10.377, 5.383, 10.139], [2.39, 1.992, 6.861], [0.536, 8.174, 10.295], [3.437, 0.168, 10.442], [7.415, 8.677, 5.835], [9.297, 9.556, 11.718], [9.356, 3.115, 9.717], [2.953, 1.008, 9.16], [9.21, 0.554, 7.967], [8.287, 7.394, 8.21], [2.291, 2.135, 14.925], [6.299, 2.237, 5.577], [8.869, 8.301, 5.19], [2.11, 8.283, 10.534], [10.222, 1.77, 7.498], [8.636, 4.445, 11.895], [6.939, 10.277, 11.142], [8.229, 3.278, 10.856], [7.6, 8.695, 7.477], [9.029, 0.386, 9.55], [2.43, 9.941, 7.102], [9.982, 5.385, 11.74], [6.042, 0.184, 20.171], [8.472, 0.311, 15.165], [4.052, 3.82, 18.773], [6.147, 9.027, 23.798], [7.885, 6.309, 15.978], [0.757, 8.896, 19.408], [2.648, 9.03, 23.8], [9.431, 2.614, 19.109], [8.871, 8.383, 16.652], [9.428, 9.305, 18.32], [2.329, 5.353, 20.121], [4.393, 6.624, 21.796], [9.977, 5.279, 20.117], [2.749, 9.677, 17.899], [4.391, 2.626, 23.372], [9.645, 6.588, 23.757], [0.895, 9.349, 21.987], [2.645, 3.775, 23.81], [5.862, 7.848, 19.604], [6.142, 1.334, 23.743], [6.057, 5.294, 20.206], [2.645, 10.464, 22.267], [0.887, 1.378, 21.787], [6.147, 10.465, 22.27], [4.391, 1.374, 21.786], [1.194, 6.957, 17.608], [9.646, 10.468, 22.273], [9.647, 9.032, 23.805], [9.243, 7.559, 19.381], [4.396, 9.347, 21.981], [7.895, 1.378, 21.791], [4.397, 7.88, 23.377], [1.458, 0.21, 19.036], [7.895, 1.274, 19.648], [0.892, 2.626, 23.377], [4.238, 5.944, 19.369], [6.14, 3.775, 23.8], [0.83, 6.958, 19.683], [7.414, 6.679, 19.603], [0.477, 3.604, 19.678], [7.898, 7.881, 23.377], [6.543, 2.693, 19.446], [6.143, 5.215, 22.276], [2.644, 5.216, 22.282], [4.598, 9.419, 19.194], [1.146, 4.202, 17.774], [0.896, 7.882, 23.382], [9.643, 1.336, 23.748], [6.868, 4.872, 15.097], [4.48, 0.967, 18.157], [3.048, 8.565, 15.789], [9.645, 5.218, 22.283], [7.898, 6.626, 21.795], [3.899, 10.442, 16.261], [9.551, 0.093, 20.11], [5.283, 9.18, 17.305], [7.896, 4.1, 21.99], [7.899, 9.349, 21.985], [3.048, 0.011, 20.245], [2.645, 6.587, 23.753], [7.836, 0.096, 17.981], [2.641, 1.333, 23.738], [0.894, 4.102, 21.995], [6.148, 6.585, 23.748], [7.089, 9.696, 16.027], [1.959, 2.247, 19.147], [4.39, 4.098, 21.985], [7.893, 2.629, 23.377], [9.642, 3.777, 23.809], [4.748, 2.084, 19.706], [3.164, 7.745, 19.363], [0.891, 6.629, 21.799], [9.048, 2.563, 16.3], [2.817, 7.812, 17.439], [0.819, 5.554, 16.58], [1.506, 4.277, 14.021], [0.196, 9.522, 14.912], [0.222, 0.106, 17.406], [6.861, 7.896, 15.144], [9.677, 5.4, 16.044], [4.725, 9.78, 9.871], [3.916, 6.335, 17.454], [1.888, 5.46, 15.215], [2.69, 3.251, 17.831], [4.534, 6.677, 14.916], [0.64, 4.828, 12.651], [2.98, 3.199, 13.869], [5.601, 3.358, 13.445], [5.556, 0.33, 15.27], [7.26, 6.037, 17.782]]}, "structure_after_r2SCAN": {"cell_angstrom": [10.5, 10.5, 29.0], "elements": "Si O O Si O O Si O O O O O O O O O O O Si Si O Si O O O O Si Si O O Si O O Si Si O Si O Si Si O O O O Si Si O O O O O O O Si Si O O O Si Si Si O O Si O O O Si O O O Si O O O O Hf O O O O Hf O O O O Hf O O O O O O Hf O Hf O O Hf O O O O Hf Hf Hf Hf Hf O Hf Hf Hf Hf O Hf Hf Hf O Hf O O O O Hf O Hf O O O O O O O O O O Hf O O Hf O Hf O O Ba Al Al Al Ba O O O O O O Al Ba O O Ba O O", "tags": "001001101000110110010000100110111011001001111000011011011100100101110101111211211112112222121222212212221121211121221122111221112212122211222112111111111111111111", "positions_angstrom": [[9.808, 4.388, 5.986], [6.827, 3.411, 7.78], [9.419, 6.997, 12.048], [0.954, 9.727, 6.434], [6.502, 7.398, 5.438], [4.782, 6.682, 9.936], [2.936, 4.478, 9.139], [2.878, 5.903, 8.342], [8.482, 7.808, 9.753], [0.759, 0.532, 5.448], [5.803, 4.938, 5.99], [9.678, 7.114, 7.441], [4.795, 5.752, 12.552], [4.408, 1.092, 11.415], [9.866, 4.404, 7.601], [2.848, 8.261, 9.088], [2.439, 2.88, 16.549], [4.779, 7.23, 7.275], [6.358, 0.833, 6.422], [8.44, 0.335, 11.042], [8.28, 4.0, 5.592], [10.03, 7.358, 5.878], [0.396, 3.266, 5.493], [7.738, 0.859, 7.32], [6.722, 3.739, 10.347], [0.888, 8.255, 5.752], [6.811, 3.658, 6.183], [9.533, 8.165, 10.946], [2.306, 9.8, 11.159], [4.859, 0.7, 7.138], [10.43, 4.178, 9.075], [2.771, 7.216, 11.531], [8.315, 1.849, 11.639], [3.263, 0.778, 7.572], [5.839, 3.192, 9.036], [3.212, 4.738, 10.708], [3.914, 7.117, 8.618], [10.159, 9.804, 7.456], [5.655, 0.479, 10.484], [6.037, 6.415, 6.633], [4.265, 3.652, 8.599], [0.512, 3.276, 14.773], [5.968, 1.606, 9.389], [1.496, 3.738, 8.988], [3.972, 6.083, 11.268], [0.844, 1.93, 6.298], [7.196, 6.24, 7.791], [6.655, 10.052, 5.44], [10.175, 5.834, 5.312], [2.19, 1.045, 14.813], [10.294, 5.448, 10.09], [2.39, 1.992, 6.861], [0.517, 8.172, 10.329], [3.419, 0.18, 10.438], [7.415, 8.677, 5.835], [9.285, 9.611, 11.715], [9.368, 3.132, 9.733], [2.937, 1.014, 9.15], [9.21, 0.554, 7.967], [8.287, 7.394, 8.21], [1.999, 2.621, 15.018], [6.299, 2.237, 5.577], [8.869, 8.301, 5.19], [2.099, 8.291, 10.532], [10.222, 1.77, 7.498], [8.675, 4.449, 11.926], [6.92, 10.311, 11.161], [8.237, 3.305, 10.872], [7.6, 8.695, 7.477], [9.005, 0.394, 9.542], [2.43, 9.941, 7.102], [9.931, 5.484, 11.702], [5.588, 0.902, 20.164], [8.239, 0.892, 15.072], [3.632, 4.408, 18.78], [5.716, 9.758, 23.818], [7.602, 6.909, 16.001], [0.532, 9.749, 19.33], [2.218, 9.76, 23.82], [9.005, 3.358, 19.206], [8.558, 9.149, 16.788], [9.14, 10.163, 18.444], [1.893, 6.02, 20.134], [3.963, 7.355, 21.816], [9.556, 6.013, 20.128], [2.508, 10.063, 17.709], [3.961, 3.357, 23.392], [9.214, 7.319, 23.777], [0.465, 10.08, 22.007], [2.214, 4.506, 23.83], [5.889, 8.752, 19.629], [5.712, 2.064, 23.763], [5.672, 6.084, 20.201], [2.215, 11.195, 22.287], [0.457, 2.109, 21.807], [5.717, 11.195, 22.29], [3.96, 2.104, 21.806], [0.948, 7.587, 17.612], [9.216, 11.199, 22.293], [9.216, 9.762, 23.825], [9.021, 8.351, 19.452], [3.966, 10.078, 22.001], [7.465, 2.108, 21.811], [3.966, 8.611, 23.397], [1.475, 0.906, 18.698], [7.458, 2.062, 19.654], [0.462, 3.357, 23.397], [3.847, 6.417, 19.38], [5.709, 4.506, 23.82], [0.482, 7.756, 19.703], [7.202, 7.363, 19.646], [0.076, 4.316, 19.772], [7.467, 8.611, 23.397], [5.994, 3.367, 19.509], [5.713, 5.946, 22.296], [2.213, 5.946, 22.302], [4.361, 9.975, 19.199], [0.688, 4.866, 17.796], [0.465, 8.613, 23.402], [9.213, 2.067, 23.768], [6.62, 5.403, 15.212], [3.855, 1.487, 18.134], [3.006, 8.953, 15.68], [9.215, 5.949, 22.303], [7.468, 7.357, 21.815], [3.721, 10.811, 16.152], [8.972, 0.745, 20.183], [5.136, 9.844, 17.329], [7.465, 4.831, 22.01], [7.469, 10.08, 22.004], [2.712, 0.661, 20.231], [2.215, 7.318, 23.773], [7.543, 0.979, 17.911], [2.211, 2.064, 23.758], [0.464, 4.833, 22.015], [5.718, 7.316, 23.768], [6.898, 10.312, 16.038], [1.564, 2.941, 19.223], [3.96, 4.828, 22.005], [7.463, 3.36, 23.397], [9.212, 4.508, 23.829], [4.238, 2.609, 19.727], [3.003, 8.328, 19.317], [0.461, 7.36, 21.819], [8.879, 3.083, 16.368], [2.628, 8.267, 17.367], [0.525, 6.205, 16.573], [1.366, 4.743, 14.076], [-0.115, 10.031, 15.033], [-0.106, 0.924, 17.392], [6.61, 8.491, 15.16], [9.456, 6.222, 15.89], [4.718, 9.808, 9.869], [3.672, 6.805, 17.44], [1.652, 5.958, 15.267], [2.22, 3.94, 17.878], [4.339, 6.966, 14.845], [0.691, 5.128, 12.564], [2.844, 3.667, 14.06], [5.519, 3.508, 13.782], [5.34, 0.983, 15.219], [7.126, 6.655, 17.845]]}, "run_times": ["melt and quench of 2 cells with the learned potential PET-MAD, 64 runs (162 atoms): 2,515 to 5,271 s each on 4 vCPUs (AMD EPYC, Intel Xeon).", "r²SCAN relaxation, 128 runs (162 atoms): 84 to 915 s each on 16 vCPUs (AMD EPYC, Intel Xeon).", "HSE06 single point, 4 runs (162 atoms): 379 to 1,149 s each on 16 vCPUs (AMD EPYC, Intel Xeon)."]}